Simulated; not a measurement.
{"formula": "KHoW2O8", "space_group": "C2/c", "property": "surface energy and band edges", "of": {"face": "(2 2 -1)", "termination": "O, with KWO at 0.93 Å beneath it as cut"}, "method": {"name": "r²SCAN on a slab", "program": "our DFT code"}, "notes": ["The cut isn't flat, but goes round some atoms.", "The slab is bare and stoichiometric. A learned potential (PET-OMat) chose its cut and starting positions, from which r²SCAN relaxed it.", "The values leave out spin–orbit coupling.", "The remaining notes are on the crystal's structure and ground state.", "Ho is calculated as trivalent, with its 4f electrons held in the core, so their moment and levels are left out. Its PAW file is pslibrary's, regenerated with an added f projector that was set by agreement with VASP.", "The gap in r²SCAN is usually too narrow, but the 4f levels that are left out, above all Pr's and Tb's, can really lie inside a wide gap, and make the real one narrower still.", "The ground state's values with spin–orbit coupling are our DFT code's without it, plus the changes that VASP finds in r²SCAN, since our DFT code can't add it with our PAW files that hold 4f electrons in the core."], "caution": "Some of these results are doubtful; see the notes after them.", "structure": {"cell": {"a": 10.626, "b": 10.318, "c": 7.532, "beta": 130.8}, "sites": [["K", "4e", 0, 0.2006, 0.25], ["Ho", "4e", 0, 0.7721, 0.25], ["W", "8f", 0.1971, 0.5005, 0.7362], ["O", "8f", 0.0235, 0.3914, 0.9701], ["O", "8f", 0.1252, 0.0816, 0.6883], ["O", "8f", 0.1916, 0.4238, 0.444], ["O", "8f", 0.2248, 0.1579, 0.1243]], "relaxed_in": "r²SCAN", "starting_structure": "a calculated one from the Materials Project", "slab": {"atoms": 72, "thickness_A": 11.1, "surface_cell": {"a": 7.41, "b": 11.43, "gamma": 87.2}}}, "values": {"surface_energy_J_per_m2": null, "ionisation_energy_eV": null, "electron_affinity_eV": null}, "ground_state": {"method": "r²SCAN", "program": "our DFT code", "energy_above_hull_meV_per_atom": 0, "magnetic_order_without_4f_moments": "none"}, "notes_on_the_results": {"notes": ["More than 3.5 Å below the face, neighbouring atoms move 0.6 Å against each other as the slab relaxes, so it may no longer be a piece of this crystal. So its figures are unreliable, and none is given as a value.", "The cut breaks 11.8 K–O (2.80 to 3.36 Å), 7.1 Ho–O (2.25 to 2.69 Å) and 4.7 W–O (1.78 to 1.96 Å) bonds per nm², for the two new faces together."], "on_the_method": {"known_error": "None applies, since it gives no value."}}, "run_times": {"this_property": ["The learned potential PET-OMat, first guess at the structure, which DFT may not use (24 atoms): 18 s on 4 vCPUs (AMD EPYC).", "The learned potential PET-OMat, screening and relaxations of candidate slabs, 3 runs (at most 128 atoms): from 2.9 min (1 face) to 14 min (12 faces) on 16 vCPUs, summing to 21 min.", "Our DFT code, r²SCAN relaxation in a fixed cell, 7 runs (cell with vacuum): from 34 s (48 atoms, 9 k-points, 8 steps) to 1.8 min (120 atoms, 6 k-points, 7 steps) on 16 vCPUs, summing to 8.1 min.", "Our DFT code, r²SCAN single point, 10 runs (cell with vacuum): from 10 s (48 atoms, 4 k-points) to 57 s (120 atoms, 6 k-points) on 16 vCPUs, summing to 4.2 min.", "Our DFT code, r²SCAN single point, 3 runs (24 atoms): from 10 s (45 k-points) to 23 s (42 k-points) on 4 vCPUs (AMD EPYC), summing to 45 s.", "Our DFT code, r²SCAN single point with band energies, 3 runs (cell with vacuum): from 49 s (72 atoms, 9 k-points, bands at 20 k-points) to 95 s (120 atoms, 6 k-points, bands at 17 k-points) on 16 vCPUs (AMD EPYC), summing to 3.2 min.", "Our DFT code, r²SCAN single point with band energies, 2 runs (24 atoms, bands at 1 k-point): 8 s (16 k-points) and 9 s (3×3×3 k-mesh) on 4 vCPUs (AMD EPYC).", "Our DFT code, HSE06 single point with band energies (24 atoms, 16 k-points, bands at 1 k-point): 60 s on 16 vCPUs (Intel Xeon).", "Our DFT code, HSE06 single point, 2 runs (48 atoms, 4 k-points, cell with vacuum): 11 to 14 min each on 16 vCPUs (AMD EPYC).", "Our DFT code, HSE06 single point (72 atoms, 4 k-points, cell with vacuum): 23 min on 32 vCPUs (AMD EPYC).", "Together these used 29 vCPU-hours.", "These runs were for 4 cuts of its faces together."]}}